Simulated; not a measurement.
{"formula": "PdS2", "space_group": "Pbca", "property": "point defect", "of": {"defect": "S vacancy"}, "method": {"name": "r²SCAN+rVV10 supercell at one k-point, searched from several starting structures in PBEsol, corrected for its size, and set against HSE06's band edges", "program": "VASP 6.6.1, with our DFT code for the band edges and the permittivity, and pydefect 0.10.1 for the correction", "known_error": "Seven anion vacancies' levels were 0.6 eV from measured ones on average; formation energies were 0.5 eV off for Schottky and Frenkel pairs, nearly all in halides, and a like calculation of neutral oxygen vacancies was 0.8 eV off; those tests had no host whose gap r²SCAN closes."}, "caution": "Some of these results are doubtful; see the notes after them.", "values": {"host_band_gap_eV": 0.86, "stable_charges": [-1, -2], "further_charges_may_be_stable": true, "transition_levels": [{"charges": "-1/-2", "above_valence_band_eV": null, "below_conduction_band_eV": null}], "formation_energy_with_fermi_level_at_valence_band_top_eV": {"-1": null, "-2": 3.52, "-3": 4.83}, "formation_energy_with_fermi_level_in_mid_gap_eV": 2.67, "growth_for_these_energies": {"favours_the_defect": "most", "chemical_potentials_from_elements_at_0_K_eV": {"S": -0.09}, "in_equilibrium_with": ["solid PdS from the Materials Project"]}, "opposite_growth": {"chemical_potentials_from_elements_at_0_K_eV": {"S": 0.0}, "in_equilibrium_with": ["elemental S"], "adds_to_formation_energy_eV": 0.09}}, "structure": {"cell": {"a": 5.479, "b": 5.562, "c": 7.511}, "sites": [["Pd", "4a", 0, 0, 0], ["S", "8c", 0.1049, 0.1104, 0.4175]], "relaxed_in": "r²SCAN+rVV10", "starting_structure": "a measured one from the Crystallography Open Database"}, "ground_state": {"method": "r²SCAN+rVV10", "program": "our DFT code", "energy_above_hull_meV_per_atom": 0, "magnetic_order": "none"}, "notes_on_the_results": {"notes": ["Charges from +2 to −4 were calculated, in a supercell of 48 atoms whose images lie 10.8 Å apart. There, at one mean-value k-point, away from Γ, VASP relaxed 19 defect structures with PBEsol, and then, with r²SCAN+rVV10, the best at each charge that the defect held. A relaxation stops, often at its first step in the second functional, once it is predicted to gain under 4 meV more in the first or 8 meV in the second, and that gain is counted. One that runs out of steps may have up to 50 meV left. The size correction (after Kumagai and Oba) uses a static permittivity of 6.8 to 16.5 by axis. That permittivity may not be converged.", "Aligned by the mean electrostatic potential, HSE06's valence-band top lies 0.53 eV below r²SCAN+rVV10's, and its conduction-band bottom 0.26 eV above r²SCAN+rVV10's, whose gap is 0.07 eV with the supercell's settings. Unless it is said below, a deep level stays put while those edges move, so its depth changes by that edge's shift.", "The level (−1/−2) isn't settled: at a charge of −1, no state was found that holds its hole, but with a calculated band mass of 0.69 free-electron masses that would be bound too tightly for a hydrogen-like model. It isn't known whether the defect can turn positive.", "At a charge of −2, its nearest S (at first 2.09 Å away) moves about 0.55 Å inwards, and its 2 nearest Pd (at first 2.33 Å away) move by up to 0.2 Å outwards.", "These further numbers aren't settled. With a calculated band mass of 0.69 free-electron masses, a hydrogen-like model would bind the hole at a charge of −1 by roughly 0.25 eV, though it doesn't hold for so tight an orbit.", "Whether a charge more positive than −1 is stable isn't known, since that turns on an energy that this method can't give.", "These numbers aren't settled, and are only for information. With the Fermi level at the valence-band top, the formation energy came out at 3.21 eV or less at a charge of 0 and 3.27 eV or less at −1. A bound isn't a run's energy, but that of the next charge with a weakly bound carrier added.", "With the Fermi level at the valence-band top, the formation energy is 6.50 eV at a charge of −4. By these runs that charge is never stable, and in a larger cell the defect may not keep it.", "The size correction reaches 1.8 eV, so the energy at a charge of −3 is less sure.", "The remaining notes are on the crystal's structure and ground state.", "Learned potentials relaxed some other structures of this formula and put them higher, and DFT didn't calculate them, so one may still be lower.", "In r²SCAN+rVV10, a gap as narrow as this crystal's is often half the real one, or less."]}, "run_times": {"this_property": ["Our DFT code, r²SCAN single point, 2 runs (12 atoms): 6 s (36 k-points) and 14 s (200 k-points) on 4 vCPUs (Intel Xeon).", "Our DFT code, r²SCAN single point with band energies, 3 runs (12 atoms, 96 k-points): from 10 s (bands at 4 k-points) to 24 s (bands at 117 k-points) on 4 vCPUs (Intel Xeon 6975P-C), summing to 47 s.", "Our DFT code, r²SCAN single point with band energies (12 atoms, 96 k-points, bands at 16 k-points): 3 s on one H100 GPU.", "Our DFT code, HSE06 single point with band energies (12 atoms, 64 k-points, bands at 4 k-points): 50 s on 16 vCPUs (AMD EPYC).", "Our DFT code, HSE06 single point (12 atoms, 64 k-points): 26 s on 16 vCPUs (AMD EPYC).", "Our DFT code, r²SCAN DFPT Γ-point phonons, permittivity and Born charges with their ground state (12 atoms, 96 k-points, further k-points of its own for the field's response): 5 s on one H100 GPU.", "pydefect, finite-size charge corrections, 19 runs: 2 to 3 s each on 4 vCPUs (Intel Xeon), summing to 39 s.", "Its runs, timed or not, include those on the perfect crystal, and any on an element, but not those behind its hull of competing phases."]}}